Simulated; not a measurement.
{"formula": "Ag2ZnSnTeS3", "space_group": "Cm", "property": "effective masses", "method": {"name": "r²SCAN+rVV10 without spin–orbit coupling or phonons, as the bare bands' conductivity masses, averaged over each edge's carriers at 300 K", "program": "The DFT code and BoltzTraP2 26.3.1"}, "notes": ["A carrier's mass is the harmonic mean over directions.", "The distance to the next band is the least at one k-point, among the states within 0.1 eV of the edge.", "Spin–orbit coupling on its heavy atoms can change the masses markedly.", "The remaining notes are on the crystal's structure and ground state.", "The ground state's two gaps alone don't show whether spin–orbit coupling has inverted the bands.", "r²SCAN+rVV10 puts Cu's and Ag's filled d levels too high, so such a compound's gap is typically 0.6 to 1.1 eV too narrow, and can close."], "caution": "Some of these results are doubtful; see the notes after them.", "values": {"electron_mass_mₑ": 0.14, "electron_masses_by_direction_mₑ": {"at 8° from a": 0.12, "along b": 0.12, "at 8° from the normal to the ab plane": 0.18}, "electron_density_of_states_mass_mₑ": 0.13, "effective_density_of_conduction_states_at_300_K_per_cm3": 1.1e+18, "conduction_bottom_at": "Γ", "distance_to_the_next_conduction_band_eV": 1.75, "hole_mass_mₑ": 0.75, "hole_masses_by_direction_mₑ": {"along b": 0.29, "at 7° from the normal to the ab plane": 2.2, "at 7° from a": 19}, "hole_density_of_states_mass_mₑ": 3.0, "effective_density_of_valence_states_at_300_K_per_cm3": 1.3e+20, "valence_top_at": "Γ", "distance_to_the_next_valence_band_eV": 0.28}, "structure": {"cell": {"a": 8.11, "b": 7.781, "c": 7.404, "beta": 123.28}, "sites": [["Ag", "4b", 0, 0.2048, 0], ["Zn", "2a", 0.4929, 0, 0.458], ["Sn", "2a", 0.9841, 0, 0.4739], ["Te", "2a", 0.3864, 0, 0.7382], ["S", "2a", 0.8362, 0, 0.6823], ["S", "4b", 0.372, 0.2468, 0.2395]], "relaxed_in": "r²SCAN+rVV10", "starting_structure": "a calculated one from the Open Quantum Materials Database"}, "ground_state": {"method": "r²SCAN+rVV10", "program": "dft", "energy_above_hull_meV_per_atom": 80, "magnetic_order": "none"}, "notes_on_the_results": {"notes": ["The gap of these bands, 0.33 eV, is well under HSE06's with spin–orbit coupling, 0.89, so a light band's mass is probably too light."], "on_the_method": {"known_error": "These bands' gap is far from HSE06's, which our tests don't cover, and a light band's mass can then be off by a factor of two or more."}}, "run_times": {"this_property": ["r²SCAN+rVV10 single point with band energies, 5 runs (8 atoms, 128 k-points): from 10 s (bands at 80 k-points) to 19 s (bands at 257 k-points) on 16 vCPUs (AMD EPYC), summing to 75 s.", "r²SCAN+rVV10 single point with band energies (8 atoms, 128 k-points, bands at 1 k-point): 16 s on 4 vCPUs (AMD EPYC).", "BoltzTraP2, band interpolation and Boltzmann transport (8 atoms, 3 bands, 591 irreducible k-points): 5 s on 4 vCPUs (AMD EPYC).", "Together these used 21 vCPU-minutes."]}}